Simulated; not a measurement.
{"formula": "Ba3Bi2(PO4)4", "space_group": "C2/c", "property": "electric field gradients and quadrupole couplings", "method": {"name": "r²SCAN", "program": "dft", "known_error": "In our tests on 74 crystals, 83 quadrupole couplings of various elements lay typically 10% from the measured ones, and within 25% four times in five, though small ones can be far off."}, "notes": ["The gradients are for atoms at rest. Vzz is the tensor's principal value of largest size. A coupling is the size of eQVzz/h, for the isotope's tabulated quadrupole moment Q (Stone, IAEA, INDC(NDS)-0833, 2021, and for Bi arXiv:2503.19488). A site's number counts its element's sites in the structure's order. The gradients are calculated with harder PAW data than usual, which can change the gradients at elements other than Bi by about a tenth.", "Spin–orbit coupling is left out, which can move the gradients at and beside Bi. In our tests it moved some heavy elements' by next to nothing, and Bi's in Bi₂Se₃ by over half.", "The remaining notes are on the crystal's structure and ground state.", "With spin–orbit coupling a gap in r²SCAN is usually too narrow, so it needn't be nearer the real one than the gap without."], "caution": "Some of these results are doubtful; see the notes after them.", "structure": {"cell": {"a": 20.474, "b": 8.804, "c": 8.739, "beta": 109.99}, "sites": [["Ba", "4e", 0, 0.0548, 0.25], ["Ba", "8f", 0.2166, 0.0622, 0.7744], ["Bi", "8f", 0.0812, 0.4418, 0.6843], ["P", "8f", 0.1112, 0.2127, 0.9876], ["P", "8f", 0.1447, 0.3061, 0.4508], ["O", "8f", 0.0651, 0.319, 0.4031], ["O", "8f", 0.0737, 0.0889, 0.0467], ["O", "8f", 0.0795, 0.3736, -0.0034], ["O", "8f", 0.0949, 0.1934, 0.7987], ["O", "8f", 0.1695, 0.4263, 0.3517], ["O", "8f", 0.1733, 0.358, 0.6347], ["O", "8f", 0.1708, 0.1485, 0.4386], ["O", "8f", 0.1896, 0.2079, 0.0731]], "relaxed_in": "r²SCAN", "starting_structure": "a measured one from the Crystallography Open Database"}, "values": {"sites": {"Ba1": {"Vzz_1e21_V_per_m2": -6.64, "asymmetry": 0.95, "isotope": "137Ba", "quadrupole_coupling_size_MHz": 37.9, "highest_NQR_line_MHz": 21.6}, "Ba2": {"Vzz_1e21_V_per_m2": 6.79, "asymmetry": 0.57, "isotope": "137Ba", "quadrupole_coupling_size_MHz": 38.7, "highest_NQR_line_MHz": 20.4}, "Bi": {"Vzz_1e21_V_per_m2": -37.6, "asymmetry": 0.59, "Vzz_axis": "at 29° to its shortest bond (to O)", "isotope": "209Bi", "quadrupole_coupling_size_MHz": 384, "highest_NQR_line_MHz": 62.2}, "P1": {"Vzz_1e21_V_per_m2": 3.18, "asymmetry": 0.9}, "P2": {"Vzz_1e21_V_per_m2": -3.54, "asymmetry": 0.59}, "O1": {"Vzz_1e21_V_per_m2": 7.01, "asymmetry": 0.49, "isotope": "17O", "quadrupole_coupling_size_MHz": 4.34, "highest_NQR_line_MHz": 1.25}, "O2": {"Vzz_1e21_V_per_m2": 7.52, "asymmetry": 0.14, "isotope": "17O", "quadrupole_coupling_size_MHz": 4.66, "highest_NQR_line_MHz": 1.39}, "O3": {"Vzz_1e21_V_per_m2": 8.66, "asymmetry": 0.4, "isotope": "17O", "quadrupole_coupling_size_MHz": 5.36, "highest_NQR_line_MHz": 1.56}, "O4": {"Vzz_1e21_V_per_m2": 7.35, "asymmetry": 0.63, "isotope": "17O", "quadrupole_coupling_size_MHz": 4.55, "highest_NQR_line_MHz": 1.28}, "O5": {"Vzz_1e21_V_per_m2": 8.26, "asymmetry": 0.74, "isotope": "17O", "quadrupole_coupling_size_MHz": 5.11, "highest_NQR_line_MHz": 1.41}, "O6": {"Vzz_1e21_V_per_m2": 7.81, "asymmetry": 0.86, "isotope": "17O", "quadrupole_coupling_size_MHz": 4.83, "highest_NQR_line_MHz": 1.31}, "O7": {"Vzz_1e21_V_per_m2": 7.55, "asymmetry": 0.11, "isotope": "17O", "quadrupole_coupling_size_MHz": 4.67, "highest_NQR_line_MHz": 1.4}, "O8": {"Vzz_1e21_V_per_m2": 7.57, "asymmetry": 0.17, "isotope": "17O", "quadrupole_coupling_size_MHz": 4.69, "highest_NQR_line_MHz": 1.4}}}, "ground_state": {"method": "r²SCAN", "program": "dft", "energy_above_hull_meV_per_atom": 0, "magnetic_order": "none"}, "notes_on_the_results": {"notes": ["By Löwdin's projections, Bi's p orbital along the axis of Vzz holds 0.58 electrons, and the two across it 0.47 each on average. These counts move charge from anions to cations, so they compare only between sites with like neighbours, and to about 0.03 electron. In our tests an imbalance of under 0.2 electron followed the gradient poorly.", "Where the asymmetry is near 1, Vzz's sign and axis say little.", "The remaining notes are on the crystal's structure and ground state.", "The ground state's band edges weren't searched for again with spin–orbit coupling, so its gap with that may be too wide.", "Without spin–orbit coupling, a wide gap in r²SCAN of an oxide of Bi is typically within about 10% of the measured edge of absorption."]}, "run_times": {"this_property": ["r²SCAN single point with electric field gradients (50 atoms, 60 k-points, 800 eV cutoff): 97 s on 16 vCPUs (Intel Xeon).", "r²SCAN single point (50 atoms, 60 k-points): 44 s on 16 vCPUs (AMD EPYC).", "Together these used 38 vCPU-minutes."]}}